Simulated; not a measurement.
{"fragment": "SiH3SiHSiH3", "formula": "Si3H7", "covered_by": "F*, 16 in the cell, or 10.1 a nm²", "face": "MnP-type RhSi(011)", "about": "Part of a network of reactions for the thermal atomic layer deposition of RhSi on itself. The slab was cut from the crystal at rev-vdW-DF2's lattice (a = 5.570, b = 3.107, c = 6.393 Å), and is 7.0 Å thick, with its lowest 50% of atoms held and Si outermost. In rev-vdW-DF2 it had the lowest surface energy of 38 endings of 9 low-index faces that aren't polar, each in its smallest cell, at chemical potentials midway between those of the film's equilibria with its two neighbouring solids. In rev-vdW-DF2's tests of this slab with Cl, CO and an adatom, a finer k-mesh than the energies' moved an energy of adsorption by up to 0.02 eV (1.2%), and more held layers by 0.05 eV (3.8%), where the percentages are of those energies' mean size. The film is taken to be this form of the crystal, though it may grow in another, or be amorphous.", "method": "Plane-wave PAW DFT in our DFT code. rev-vdW-DF2 made the structures and vibrations, from starts that learned potentials proposed, and r²SCAN+rVV10, optB88-vdW and RPBE are single points on those structures. optB88-vdW is close kin to rev-vdW-DF2, so their agreement shows little. RPBE has no dispersion, so it binds large fragments too weakly, to the slab and to each other. A star marks what is adsorbed. Energies are electronic, with no zero-point energy unless they say so. PET-MAD ran with D3 dispersion. The slab is Rh48Si48, with its lowest 48 atoms held, in a cell of 1.58 nm² by 25 Å, with a dipole correction. Its k-mesh is 2×2 shifted for structures and 2×2 shifted for energies, which are extrapolated from a Gaussian smearing of 0.2 eV. Each energy had a search for lower electronic states. rev-vdW-DF2's also tested for a magnet, and the other methods have spin only where it found one. In a bond or a structure the slab's atoms are marked (s) and the layer's (l), and z is from the slab's highest atom under the layer alone. Atoms count as bonded within 1.22 times the sum of their covalent radii plus 0.1 Å, and hollows of different stacking aren't told apart. Wavenumbers are with the slab held still, so by the reduced mass the stretch of a bond to one of its atoms is too low, by up to about half where that atom is much the lighter. The layer is held still too, so the stretch of a heavy atom's bond to one of its light atoms can be several times too low. The layer's copies are spectators, and whatever the equation names is added to them. Every structure has that same count, which stay whole on the slab but are arranged anew, and its energy is taken against the layer alone, as its own search arranged it, which needn't be the lowest way. What is added can squeeze the spectators into the rest of a small cell, which can cost more than on a wide face at this coverage. Only a metal atom that is added, bare or in a complex, may bond to spectators, and not if one of its ligands is their like. Any other bond to one counts as another species, and so as another step. Whether such a layer would form, or last at a process's temperature, isn't tested here.", "the_layer_alone_in_rev-vdW-DF2": {"copies_by_their_bonds": {"F to 1 Si": 13, "F to 1 Rh and 1 Si": 3}, "it_rebuilds_the_face": "It moves atoms of the slab by up to about 1.8 Å."}, "known_errors": ["Against 9 binding energies of H, O and small molecules on Ru, Rh and Ir, derived from measurements, the mean absolute error was 0.33 eV (29% of the mean size) in rev-vdW-DF2, 0.49 (43%) in r²SCAN+rVV10, 0.33 (29%) in optB88-vdW and 0.29 (25%) in RPBE. In rev-vdW-DF2, all of them were too strong. RPBE's error is mostly that of NH₃ and two alkanes, which it binds too weakly or not at all. In rev-vdW-DF2, 7 differences between them of over 0.2 eV (0.61 on average) were 25% off, and 100% had the right sign. So rev-vdW-DF2 missed our pass mark (0.2 eV and 25%, with differences under 50% off and 85% right in sign). Trends between faces are barely tested. No measured case had a halogen, a precursor or a large ligand, or was on Mo or a compound.", "That check is of clean faces. Among spectators only two values were checked, water's binding among O on Ru and CO's barrier to burning among O on Rh (with 0.44 of a layer, against the measured 0.5), and the mean absolute error was 0.18 eV (20% of the mean size) in rev-vdW-DF2, 0.33 (37%) in r²SCAN+rVV10, 0.18 (21%) in optB88-vdW and 0.27 (30%) in RPBE. These are too few for a pass.", "A lower arrangement may exist. A fragment that is no step's reactant has seldom had such a start.", "Of 161 random states and tops on covered faces, a search twice as long from another seed found one lower by over 0.1 eV for 29 (18%), by 1.12 eV at most, and only a higher one for 25. It found one for 1 of the 2 that had none.", "In 14 random cases with no spin in the narrower cells, VASP's r²SCAN+rVV10 gave the saddles' heights over their two ends within 0.008 eV of this program's on average (1.0% of their mean size), and 0.04 eV at worst."], "search": "The learned potential PET-MAD relaxed 120 starts, and then 64 changes to the lowest. One more had DFT's state on the clean face, held while the spectators settled. Some were set aside, as a spectator rose out of contact with the slab (21 starts); one of the slab's atoms left its site (14 starts); it broke up (14 starts); it bonded to a spectator (11 starts). Another learned potential relaxed the lowest again. DFT relaxed 4 of the proposed structures.", "reaction": "3 SiH4(g) → SiH3SiHSiH3* + 2.5 H2(g)", "its_energy_eV": {"covered": {"r²SCAN+rVV10": -2.62, "optB88-vdW": -1.8, "RPBE": -0.21, "signs": "agree"}}, "in_rev-vdW-DF2": {"bonded": "Si to 2 Rh; H to 1 Rh (×3); Si to 2 Rh and 1 Si", "bonded_on_the_clean_face": "Si to 1 Rh and 1 Si (×2); H to 1 Rh; Si to 2 Rh and 1 Si; H to 1 Si", "bonds_to_the_slab_Å": {"Si5–Rh(s)": [2.35, 2.55], "H6–Rh(s)": [1.69], "Si7–Rh(s)": [2.48, 2.53], "Si7–Si(s)": [2.88], "H8–Rh(s)": [1.62], "H9–Rh(s)": [1.67]}, "own_bonds_Å": {"Si1–H2": 1.49, "Si1–H3": 1.49, "Si1–H4": 1.49, "Si1–Si5": 2.37, "Si5–H6": 1.8, "Si5–Si7": 2.35, "Si7–H8": 1.76, "Si7–H9": 1.72, "Si7–H10": 1.5}, "bader_charge_e": 0.78, "bader_charges_e": {"Si1": 2.18, "Si5": 0.58, "Si7": 1.38}, "work_function_eV": {"the_layer_alone": 6.81, "with_it": 6.23}, "wavenumbers_cm-1": "75 86 140 169 181 199 209 235 365 405 441 459 486 512 527 568 659 815 827 901 910 965 1097 1569 1680 1859 2111 2155 2185 2200", "to_the_nearest_spectators_Å": ["H8–F(l) 2.40", "H9–F(l) 2.54", "H6–F(l) 2.55"], "structure_Å": "Si1 0.00 0.00 2.08; H2 -1.32 0.15 2.76; H3 0.86 -0.97 2.81; H4 0.66 1.32 1.91; Si5 -0.49 -0.87 -0.06; H6 -1.54 0.58 -0.16; Si7 -2.10 -2.57 -0.04; H8 -3.74 -2.06 -0.43; H9 -1.52 -4.19 -0.16; H10 -2.72 -2.93 1.28; Rh(s) 0.67 -0.80 -2.11; Rh(s) -1.86 0.39 -1.81; Si(s) -1.25 -1.91 -2.70; Rh(s) -3.63 -2.28 -2.02; Rh(s) -1.64 -4.22 -1.83; F(l) -5.41 -3.47 0.58; F(l) -0.68 -6.46 0.60; F(l) -0.64 2.96 -0.13"}, "doubts": ["Some of these results are doubtful; see the notes after them."], "notes_on_the_results": {"doubts": ["In rev-vdW-DF2 3 of 4 starts of SiH3SiHSiH3* didn't stay as they were. The lowest of those became SiH3SiHSiH2* + H*, 0.52 eV below the given state, which may be short-lived."]}, "run_times": ["a search for a fragment's layers with the learned potential PET-MAD (128 atoms): 7,575 s on 16 vCPUs (AMD EPYC).", "anneals by molecular dynamics, and relaxations with a learned potential, and not DFT (112 atoms): 118 s on one shared H100.", "relaxations with a learned potential, and not DFT, 2 runs (112 to 122 atoms): 2 to 3 s each on one shared H100.", "rev-vdW-DF2 relaxation of a slab in our DFT code, 9 runs (112 to 122 atoms): 107 to 553 s each on 16 vCPUs (AMD EPYC).", "rev-vdW-DF2 single point on a slab in our DFT code, with a search for lower electronic states, 4 runs (112 to 122 atoms): 35 to 726 s each on 16 vCPUs (AMD EPYC, Intel Xeon).", "a search for a fragment's poses with the learned potential PET-MAD (106 atoms): 403 s on 16 vCPUs (AMD EPYC).", "a search for a fragment's poses among spectators with the learned potential PET-MAD (122 atoms): 1,076 s on 16 vCPUs (AMD EPYC).", "a search for spectators' places around a held fragment with the learned potential PET-MAD (122 atoms): 481 s on 16 vCPUs (Intel Xeon).", "r²SCAN+rVV10 single point on a slab in our DFT code, with a search for lower electronic states, 2 runs (112 to 122 atoms): 165 to 273 s each on 16 vCPUs (AMD EPYC, Intel Xeon).", "optB88-vdW single point on a slab in our DFT code, with a search for lower electronic states, 2 runs (112 to 122 atoms): 122 to 143 s each on 16 vCPUs (Intel Xeon).", "RPBE single point on a slab in our DFT code, with a search for lower electronic states, 2 runs (112 to 122 atoms): 32 to 37 s each on 16 vCPUs (AMD EPYC).", "rev-vdW-DF2 force constants of an adsorbate by finite differences in our DFT code, 2 runs (122 atoms): 622 to 1,684 s each on 16 vCPUs (AMD EPYC, Intel Xeon)."]}